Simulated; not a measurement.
{"series": "on several surfaces: first Zr(NEt₂)₄ binds at X–H and loses NEt₂ as HNEt₂; and in this step H₂O replaces the grafted group's NEt₂ with OH, releasing HNEt₂", "what_changes": "the surface", "about": "These values are gathered from the members' own records, and the series may have further members that aren't given here. A pair of members is compared in the methods that have both. The methods disagree on it if two put it in opposite orders, each by more than any stated margin, and it's otherwise too close to tell if one is within that margin. Signs are counted likewise. A percentage is null where the mean size is within the margin. Agreement between methods doesn't show that they're right.", "quantities": [{"quantity": "the adsorption energy, in eV", "methods_and_checks": ["Plane-wave PAW DFT on slabs in VASP 6.6.1, with no zero-point terms. A learned potential proposed the structures, r²SCAN+rVV10 converged them, and any other method is a single point on those. This sort of step missed our check against measurements. Against 4 measured apparent activation energies, of silanes with silica's OH and of water with Al–CH₃, with zero-point terms added, r²SCAN+rVV10 was off by 0.27 eV on average (31% of their mean size), and too low in 2. On the same structures the error was 0.26 eV (30%) in HSE06-D3(BJ), 0.28 eV (33%) in rev-vdW-DF2, 0.48 eV (56%) in RPBE. Of 5 differences over 0.3 eV between those cases, r²SCAN+rVV10 had the right sign in 3, and was off by 0.45 eV (55%) on average. One reference was measured in supercritical CO₂, and one is our slope through two measured rates. No barrier of a metal precursor, or on a nitride, was checked. As a rough test of energies, one molecule's ligand exchanges in r²SCAN+rVV10 released this share of a whole cycle's measured heat, which includes the film's condensation: 72% for Al₂O₃. These checks, and any counts of repeated searches, are from calculations in our DFT code, another code. On our DFT code's structures for 81 cases, VASP's barriers and energies differed from that code's by a mean 0.016 eV in r²SCAN+rVV10 (1.4% of their mean size), by 0.009 eV or less in HSE06-D3(BJ) and RPBE (under 1%), and by 0.031 eV in rev-vdW-DF2 (3%). In the 38 quickest of 64 cases that were repeated whole, r²SCAN+rVV10's values differed by a median 0.013 eV (1%). But three of those searches ended with another path or site, and had values up to fourfold, or 1.5 eV, apart. RPBE has no dispersion term, so can put a state that dispersion binds, as it does a large adsorbed molecule, far too high. The methods' agreement is therefore also counted without it."], "members": [{"member": "hydroxylated monoclinic ZrO₂(-111), with 4.5 bridging OH per nm²", "note": "Its own record lists a doubt.", "r²SCAN+rVV10": -1.29, "HSE06-D3(BJ)": -1.2, "rev-vdW-DF2": -1.15, "RPBE": -0.52}, {"member": "α-cristobalite SiO₂(101) with 4.9 single silanols per nm²", "note": "Its own record lists a doubt.", "r²SCAN+rVV10": -0.76, "HSE06-D3(BJ)": -0.75, "rev-vdW-DF2": -0.71, "RPBE": -0.39}], "agreement": {"margin": 0.03, "all methods but RPBE": {"on_each_member's_sign": {"agree": 2, "disagree": 0}, "on_each_pair's_order": {"agree": 1, "disagree": 0}}, "all methods": {"on_each_member's_sign": {"agree": 2, "disagree": 0}, "on_each_pair's_order": {"agree": 1, "disagree": 0}}, "HSE06-D3(BJ) against r²SCAN+rVV10": {"on_each_member's_sign": {"agree": 2, "disagree": 0}, "on_each_pair's_order": {"agree": 1, "disagree": 0}, "mean_difference": 0.05, "mean_absolute_difference_as_percent_of_the_mean_size": 4.9, "mean_absolute_difference_in_changes_between_members_as_percent_of_their_mean_size": 15.1}, "rev-vdW-DF2 against r²SCAN+rVV10": {"on_each_member's_sign": {"agree": 2, "disagree": 0}, "on_each_pair's_order": {"agree": 1, "disagree": 0}, "mean_difference": 0.095, "mean_absolute_difference_as_percent_of_the_mean_size": 9.3, "mean_absolute_difference_in_changes_between_members_as_percent_of_their_mean_size": 17.0}, "RPBE against r²SCAN+rVV10": {"on_each_member's_sign": {"agree": 2, "disagree": 0}, "on_each_pair's_order": {"agree": 1, "disagree": 0}, "mean_difference": 0.57, "mean_absolute_difference_as_percent_of_the_mean_size": 55.6, "mean_absolute_difference_in_changes_between_members_as_percent_of_their_mean_size": 75.5}}}, {"quantity": "the reaction energy, in eV", "methods_and_checks": ["Plane-wave PAW DFT on slabs in VASP 6.6.1, with no zero-point terms. A learned potential proposed the structures, r²SCAN+rVV10 converged them, and any other method is a single point on those. This sort of step missed our check against measurements. Against 4 measured apparent activation energies, of silanes with silica's OH and of water with Al–CH₃, with zero-point terms added, r²SCAN+rVV10 was off by 0.27 eV on average (31% of their mean size), and too low in 2. On the same structures the error was 0.26 eV (30%) in HSE06-D3(BJ), 0.28 eV (33%) in rev-vdW-DF2, 0.48 eV (56%) in RPBE. Of 5 differences over 0.3 eV between those cases, r²SCAN+rVV10 had the right sign in 3, and was off by 0.45 eV (55%) on average. One reference was measured in supercritical CO₂, and one is our slope through two measured rates. No barrier of a metal precursor, or on a nitride, was checked. As a rough test of energies, one molecule's ligand exchanges in r²SCAN+rVV10 released this share of a whole cycle's measured heat, which includes the film's condensation: 72% for Al₂O₃. These checks, and any counts of repeated searches, are from calculations in our DFT code, another code. On our DFT code's structures for 81 cases, VASP's barriers and energies differed from that code's by a mean 0.016 eV in r²SCAN+rVV10 (1.4% of their mean size), by 0.009 eV or less in HSE06-D3(BJ) and RPBE (under 1%), and by 0.031 eV in rev-vdW-DF2 (3%). In the 38 quickest of 64 cases that were repeated whole, r²SCAN+rVV10's values differed by a median 0.013 eV (1%). But three of those searches ended with another path or site, and had values up to fourfold, or 1.5 eV, apart. RPBE has no dispersion term, so can put a state that dispersion binds, as it does a large adsorbed molecule, far too high. The methods' agreement is therefore also counted without it."], "members": [{"member": "hydroxylated monoclinic ZrO₂(-111), with 4.5 bridging OH per nm²", "note": "Its own record lists a doubt.", "r²SCAN+rVV10": -1.08, "HSE06-D3(BJ)": -0.96, "rev-vdW-DF2": -1.06, "RPBE": -2.2}, {"member": "α-cristobalite SiO₂(101) with 4.9 single silanols per nm²", "note": "Its own record lists a doubt.", "r²SCAN+rVV10": -0.59, "HSE06-D3(BJ)": -0.56, "rev-vdW-DF2": -0.56, "RPBE": -1.43}], "agreement": {"margin": 0.03, "all methods but RPBE": {"on_each_member's_sign": {"agree": 2, "disagree": 0}, "on_each_pair's_order": {"agree": 1, "disagree": 0}}, "all methods": {"on_each_member's_sign": {"agree": 2, "disagree": 0}, "on_each_pair's_order": {"agree": 1, "disagree": 0}}, "HSE06-D3(BJ) against r²SCAN+rVV10": {"on_each_member's_sign": {"agree": 2, "disagree": 0}, "on_each_pair's_order": {"agree": 1, "disagree": 0}, "mean_difference": 0.075, "mean_absolute_difference_as_percent_of_the_mean_size": 9.0, "mean_absolute_difference_in_changes_between_members_as_percent_of_their_mean_size": 18.4}, "rev-vdW-DF2 against r²SCAN+rVV10": {"on_each_member's_sign": {"agree": 2, "disagree": 0}, "on_each_pair's_order": {"agree": 1, "disagree": 0}, "mean_difference": 0.025, "mean_absolute_difference_as_percent_of_the_mean_size": 3.0, "mean_absolute_difference_in_changes_between_members_as_percent_of_their_mean_size": 2.0}, "RPBE against r²SCAN+rVV10": {"on_each_member's_sign": {"agree": 2, "disagree": 0}, "on_each_pair's_order": {"agree": 1, "disagree": 0}, "mean_difference": -0.98, "mean_absolute_difference_as_percent_of_the_mean_size": 117.4, "mean_absolute_difference_in_changes_between_members_as_percent_of_their_mean_size": 57.1}}}]}